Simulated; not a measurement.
{"series": "XPS lines: the dangling bond left at site 102 in a stack of HfO₂/SiO₂ on Si(001), and in stacks of the same bonding, by the channel's share of Ge", "what_changes": "the channel's share of Ge. The atom with the hole differs too, as each member says", "about": "These values are gathered from the members' own records, and the series may have further members that aren't given here. A pair of members is compared in the methods that have both. The methods disagree on it if two put it in opposite orders, each by more than any stated margin, and it's otherwise too close to tell if one is within that margin. Signs are counted likewise. A percentage is null where the mean size is within the margin. Agreement between methods doesn't show that they're right.", "quantities": [{"quantity": "the change that the defect makes in an atom's O 1s binding energy, in eV, with the defect in charge 0", "methods_and_checks": [{"for": ["0%: a dangling bond on Si, backed by two Si and one O (built at H102), 0.6 Å into the Si from interface 1: O97, 1.7 Å from the defect's centre, with bonds to two Si"], "about": "XPS binding energies by ΔSCF in VASP 6.6.1, with plane waves to 420 eV and PAW potentials, in the screened hybrid HSE06, the meta-GGA r²SCAN and the GGA PBEsol, each self-consistent. A binding energy is the total energy with one core electron taken from one atom, less the ground state's, with the atoms held. The valence electrons relax about the hole. The hole is spherical and has no spin, and the other core electrons are frozen, so there are no multiplets, spin–orbit splittings, satellites or widths. The structures were relaxed beforehand in our DFT code's HSE06. The runs have the one k-point (¼, ¼, ¼). The electron leaves the cell, and the hole's periodic images are removed by this study's own solution of Komsa and Pasquarello's model, with the layers' calculated optical permittivities. That leaves a lone hole at its nearest interface, with the thick layer on each side going on for ever, and with any layer of under 8.5 Å between them as it is. No layer has free carriers. The defect has the lowest form that a search found near its site, from starts that were built by rule or proposed by learned potentials. It's named as it was built, and its bonds show what it became. Only a few of the added and near atoms have a hole. Most near ones were picked for a bond to an added atom or for the largest change of their potential in our DFT code, so they aren't typical. Each charge has the spin that a search for lower electronic states found in our DFT code, and keeps it with the hole. Of the charges that stayed at the defect, those given are up to three that HSE06 has lowest as the Fermi level crosses the gap of Si, with the one at its top, and the neutral one of a bare O vacancy. None under −4 was tried, and those over +4 only for some impurities and added protons. The defect's own images are removed by that model too, with static permittivities, and its cell is lined up with the clean stack at the far atoms. Each binding energy is calculated as a difference from the same line in a gas, and put on an absolute scale by the measured O 1s at 539.9 eV in H₂O (as given in Huang, J. Chem. Theory Comput., 20, 7990, 2024). A shift uses no measured value. The valence edge of Si is its bulk's, at the layer's middle in the clean stack, in each functional's own bands, and a crystal's includes spin–orbit coupling. Its distance from this cell's last filled level is our DFT code's, with r²SCAN's for PBEsol. A measurement from the Fermi level is higher by that level's height over the edge. Against measurements, this study's HSE06 values (r²SCAN's at metals) were off on average by 0.32 eV (28.4%) in 55 shifts of atoms at interfaces or defects (with the right sign in 50 of the 51 of 0.3 eV or more), 0.33 eV (12.1%) in 16 shifts between layers (with the right sign in 16 of the 16 of 0.3 eV or more) and 0.42 eV (42% of a typical shift of 1 eV) in 38 lines counted from another element's or from a metal's Fermi level. Our marks are 25% with nine right signs in ten for each of the first two groups, and 0.5 eV for the third. By those, the first misses. Without GeO₂'s values, whose miss led us to change Ge's PAW file, the first group was 0.29 eV (26.6%) off, and the first misses. 49 more measured values have no calculated one. A measured peak's assignment to a bonding is itself often inferred, and some were measured on another shell, as Ga's and Ge's 3d. Of the shifts in the first two groups, O's 12 were 0.50 eV (32.1%) off. As a test of the frozen core, HSE06's shifts between gas molecules were set against all-electron ΔSCF in PySCF: O 1s was, on average over 15 shifts, 0.02 eV (1%) off. Each value is one atom's, in one small model, and atoms of one bonding differ by a few tenths of an eV in a glass. The core is frozen but for the hole."}, {"for": ["25%: a dangling bond on Si, backed by one Ge, one O and one Si (built at H102), 0.6 Å into the Si₀.₇₅Ge₀.₂₅ from interface 1: O97, 1.7 Å from the defect's centre, with bonds to two Si"], "about": "XPS binding energies by ΔSCF in VASP 6.6.1, with plane waves to 420 eV and PAW potentials, in the screened hybrid HSE06, the meta-GGA r²SCAN and the GGA PBEsol, each self-consistent. A binding energy is the total energy with one core electron taken from one atom, less the ground state's, with the atoms held. The valence electrons relax about the hole. The hole is spherical and has no spin, and the other core electrons are frozen, so there are no multiplets, spin–orbit splittings, satellites or widths. The structures were relaxed beforehand in our DFT code's HSE06. The runs have the one k-point (¼, ¼, ¼). The electron leaves the cell, and the hole's periodic images are removed by this study's own solution of Komsa and Pasquarello's model, with the layers' calculated optical permittivities. That leaves a lone hole at its nearest interface, with the thick layer on each side going on for ever, and with any layer of under 8.5 Å between them as it is. No layer has free carriers. The defect has the lowest form that a search found near its site, from starts that were built by rule or proposed by learned potentials. It's named as it was built, and its bonds show what it became. Only a few of the added and near atoms have a hole. Most near ones were picked for a bond to an added atom or for the largest change of their potential in our DFT code, so they aren't typical. Each charge has the spin that a search for lower electronic states found in our DFT code, and keeps it with the hole. Of the charges that stayed at the defect, those given are up to three that HSE06 has lowest as the Fermi level crosses the gap of Si₀.₇₅Ge₀.₂₅, with the one at its top, and the neutral one of a bare O vacancy. None under −4 was tried, and those over +4 only for some impurities and added protons. The defect's own images are removed by that model too, with static permittivities, and its cell is lined up with the clean stack at the far atoms. Each binding energy is calculated as a difference from the same line in a gas, and put on an absolute scale by the measured O 1s at 539.9 eV in H₂O (as given in Huang, J. Chem. Theory Comput., 20, 7990, 2024). A shift uses no measured value. The valence edge of Si₀.₇₅Ge₀.₂₅ is its bulk's, at the layer's middle in the clean stack, in each functional's own bands, and a crystal's includes spin–orbit coupling. Its distance from this cell's last filled level is our DFT code's, with r²SCAN's for PBEsol. A measurement from the Fermi level is higher by that level's height over the edge. Against measurements, this study's HSE06 values (r²SCAN's at metals) were off on average by 0.32 eV (28.4%) in 55 shifts of atoms at interfaces or defects (with the right sign in 50 of the 51 of 0.3 eV or more), 0.33 eV (12.1%) in 16 shifts between layers (with the right sign in 16 of the 16 of 0.3 eV or more) and 0.42 eV (42% of a typical shift of 1 eV) in 38 lines counted from another element's or from a metal's Fermi level. Our marks are 25% with nine right signs in ten for each of the first two groups, and 0.5 eV for the third. By those, the first misses. Without GeO₂'s values, whose miss led us to change Ge's PAW file, the first group was 0.29 eV (26.6%) off, and the first misses. 49 more measured values have no calculated one. A measured peak's assignment to a bonding is itself often inferred, and some were measured on another shell, as Ga's and Ge's 3d. Of the shifts in the first two groups, O's 12 were 0.50 eV (32.1%) off. As a test of the frozen core, HSE06's shifts between gas molecules were set against all-electron ΔSCF in PySCF: O 1s was, on average over 15 shifts, 0.02 eV (1%) off. Each value is one atom's, in one small model, and atoms of one bonding differ by a few tenths of an eV in a glass. The core is frozen but for the hole."}], "members": [{"member": "0%: a dangling bond on Si, backed by two Si and one O (built at H102), 0.6 Å into the Si from interface 1: O97, 1.7 Å from the defect's centre, with bonds to two Si", "HSE06": -0.12, "r²SCAN": -0.12, "PBEsol": -0.12}, {"member": "25%: a dangling bond on Si, backed by one Ge, one O and one Si (built at H102), 0.6 Å into the Si₀.₇₅Ge₀.₂₅ from interface 1: O97, 1.7 Å from the defect's centre, with bonds to two Si", "HSE06": -0.15, "r²SCAN": -0.15, "PBEsol": -0.15}], "agreement": {"margin": 0.1, "all methods": {"on_each_member's_sign": {"agree": 2, "disagree": 0}, "on_each_pair's_order": {"agree": 0, "disagree": 0, "too_close_to_tell": 1}}, "r²SCAN against HSE06": {"on_each_member's_sign": {"agree": 2, "disagree": 0}, "on_each_pair's_order": {"agree": 0, "disagree": 0, "too_close_to_tell": 1}, "mean_difference": 0.0, "mean_absolute_difference_as_percent_of_the_mean_size": 0.0, "mean_absolute_difference_in_changes_between_members_as_percent_of_their_mean_size": null}, "PBEsol against HSE06": {"on_each_member's_sign": {"agree": 2, "disagree": 0}, "on_each_pair's_order": {"agree": 0, "disagree": 0, "too_close_to_tell": 1}, "mean_difference": 0.0, "mean_absolute_difference_as_percent_of_the_mean_size": 0.0, "mean_absolute_difference_in_changes_between_members_as_percent_of_their_mean_size": null}}}]}